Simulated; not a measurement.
{"formula": "VWMo", "space_group": "Amm2", "property": "plasma frequency and Fermi velocity", "method": {"name": "r²SCAN", "program": "The DFT code and BoltzTraP2 26.3.1", "known_error": "In our tests on 28 metals, its plasma frequencies missed the measured ones by 13% in the median and were mostly too high, most of all in the magnets Fe and FeSn, at 1.7 and 2.6 times the measured."}, "notes": ["BoltzTraP2 interpolated the bands from 963 irreducible k-points. The sums over the Fermi surface are at 300 K, without spin–orbit coupling. The plasma frequency is Drude's, unscreened. All electrons are taken to have one mean free path λ, which isn't calculated. Correlations that make electrons heavier are left out."], "caution": "The crystal's structure or ground state is in some doubt; see the notes after the results.", "values": {"plasma_frequency_eV": 6.14, "rms_fermi_velocity_1e5_m_per_s": 7.11, "resistivity_times_mean_free_path_1e-16_ohm_m2": 9.9, "lowest_plasma_frequency_eV": 5.77, "highest_plasma_frequency_eV": 6.4, "resistivity_times_mean_free_path_along_best_axis_1e-16_ohm_m2": 9.09, "resistivity_times_mean_free_path_along_worst_axis_1e-16_ohm_m2": 10.9}, "structure": {"cell": {"a": 4.398, "b": 4.375, "c": 9.291}, "sites": [["V", "2a", 0, 0, 0], ["V", "2b", 0.5, 0, 0.1647], ["W", "2a", 0, 0, 0.3316], ["W", "2a", 0, 0, 0.6654], ["Mo", "2b", 0.5, 0, 0.499], ["Mo", "2b", 0.5, 0, 0.8341]], "relaxed_in": "r²SCAN", "starting_structure": "a calculated one from the Alexandria database"}, "ground_state": {"method": "r²SCAN", "program": "dft", "energy_above_hull_meV_per_atom": 10, "magnetic_order": "none"}, "notes_on_the_results": {"notes": ["The plasma frequency is 6.40 eV along b, 6.23 along a and 5.77 along c, with a root mean square of 6.14. On their own k-mesh, these sums have 0.42 states per eV and atom at the Fermi level.", "The resistivity times λ is 9.09 × 10⁻¹⁶ Ω m² along b, 9.91 along a and 10.9 along c, with a harmonic mean of 9.90.", "The remaining notes are on the crystal's structure and ground state.", "Another structure of this formula, one from OQMD in space group I4mm, lies 10 meV per atom below the crystal."]}, "run_times": {"this_property": ["r²SCAN single point with band energies, 3 runs (6 atoms, 640 k-points): from 30 s (bands at 150 k-points) to 53 s (bands at 320 k-points) on 4 vCPUs (Intel Xeon), summing to 2.2 min.", "r²SCAN single point with band energies, 2 runs (6 atoms, 640 k-points): 12 s (bands at 375 k-points) and 24 s (bands at 963 k-points) on 16 vCPUs (Intel Xeon).", "BoltzTraP2, band interpolation and Boltzmann transport, 3 runs (6 atoms, 8 bands): from 9 s (150 irreducible k-points) to 11 s (963 irreducible k-points) on 4 vCPUs (AMD EPYC), summing to 30 s.", "Together these used 20 vCPU-minutes."]}}